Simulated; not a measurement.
{"material": "amorphous Be₀.₈Y₀.₂O₁.₁ on GaAs", "family": "amorphous insulators on silicon, germanium and other cubic channels", "design": {"channel": "GaAs", "host": "Be", "guest": "Y", "share": 0.2, "nitrogen": 0}, "what": "one cell of amorphous Be₀.₈Y₀.₂O₁.₁", "formula": "Be48Y12O66", "method": "Quenched from the melt with the learned potential PET-MAD, which also gave the vibrations, and relaxed with its cell in r²SCAN (our DFT code). The gap with vibrations is from one snapshot, so its difference from the gap at rest is noisy. A gap is at Γ. It passes over one filled level for every 20 anions, and up to as many empty ones that are spread over fewer than ten atoms. The optical permittivity is from r²SCAN in VASP.", "check_against_measurements": {"summary": "This method failed its check, against internal photoemission from one group on 12 channels and photoemission from seven groups on silicon. Between channels, a change in the insulator's conduction edge over the channel's valence edge was 0.68 eV off (root mean square), where 0.5 was allowed and predicting no change gives 0.70. A change of insulator was 0.69 eV off for electrons, against 0.64, and 0.87 for holes, against 0.92. Without silica, both were about twice as far off as predicting no change. Against internal photoemission, the conduction edges of insulators other than silica lay 0.5 eV too low on silicon, on average, and 0.5 eV too high on germanium. Barriers for holes were 0.7 eV too high on average, and Al₂O₃'s and HfO₂'s on silicon 0.9 to 2.3 eV too high. Nine of the alloy channels weren't compared, SiGe among them. The channel's gap, which the barrier for electrons subtracts, is unchecked, as are the density, the permittivity and the bonds.", "properties": {}}, "caveats": ["By our own rule, a cell is partly crystallised if its cations' strongest Bragg peak is over half a perfect crystal's. Glassy ones have 0.15 to 0.4 of it, and some lie between.", "The hybrid's gaps of these glasses can miss those of real films by about 2 eV either way. Silica's is 9.9 eV against a measured 8.9 (Afanas'ev and Stesmans, 2000)."], "quench_ps": 15.3, "partly_crystallised": false, "density_g_cm3": 3.299, "optical_permittivity_zz": 3.002, "gap_ev": {"r2scan": 4.887, "hse06": 5.956, "dielectric_dependent_pbe0": 7.483, "dielectric_dependent_pbe0_with_vibrations": 7.519}, "cations": {"Be": {"anions_around": 3.542, "median_bond_angstrom": 1.597}, "Y": {"anions_around": 7.0, "median_bond_angstrom": 2.373}}, "largest_force_left_ev_angstrom": 0.041, "structure_from_learned_potential": {"lattice_angstrom": [[10.886, 0.0, 0.0], [0.0, 10.886, 0.0], [0.0, 0.0, 10.886]], "sites_fractional": [["O", 0.1236, 0.9573, 0.5603], ["Be", 0.659, 0.1928, 0.9014], ["O", 0.4035, 0.2006, 0.0495], ["Be", 0.2954, 0.2296, 0.2778], ["O", 0.9589, 0.5957, 0.6565], ["O", 0.159, 0.2272, 0.9152], ["O", 0.5795, 0.4517, 0.6624], ["O", 0.3852, 0.4495, 0.5016], ["Be", 0.6881, 0.6796, 0.4333], ["Be", 0.1319, 0.0492, 0.276], ["O", 0.184, 0.6712, 0.3171], ["O", 0.9186, 0.1504, 0.7954], ["O", 0.6073, 0.5572, 0.4209], ["O", 0.4873, 0.7609, 0.6731], ["Be", 0.2122, 0.0178, 0.6509], ["O", 0.6844, 0.0918, 0.4554], ["Be", 0.5642, 0.5262, 0.2776], ["O", 0.7437, 0.0503, 0.6934], ["Be", 0.2375, 0.8125, 0.2533], ["Be", 0.899, 0.3346, 0.506], ["Be", 0.9261, 0.5114, 0.9169], ["Be", 0.3582, 0.4005, 0.3596], ["Be", 0.5646, 0.0165, 0.4863], ["Be", 0.217, 0.8421, 0.7852], ["Be", 0.0327, 0.0378, 0.4855], ["Be", 0.3484, 0.6809, 0.9481], ["O", 0.4553, 0.4543, 0.0432], ["Be", 0.5624, 0.9909, 0.9249], ["Be", 0.7956, 0.0649, 0.5532], ["Be", 0.1097, 0.2687, 0.4157], ["O", 0.8309, 0.2797, 0.143], ["O", 0.4161, 0.2761, 0.3246], ["O", 0.9746, 0.6392, 0.9616], ["O", 0.2031, 0.5903, 0.5634], ["Be", 0.9403, 0.3562, 0.1742], ["O", 0.7444, 0.7535, 0.0079], ["O", 0.0804, 0.1342, 0.3953], ["O", 0.2035, 0.3396, 0.3246], ["O", 0.8604, 0.8789, 0.818], ["Be", 0.4174, 0.884, 0.629], ["Y", 0.1273, 0.5968, 0.778], ["O", 0.951, 0.7781, 0.1454], ["O", 0.3905, 0.8005, 0.2724], ["O", 0.6091, 0.3256, 0.4584], ["Be", 0.6215, 0.724, 0.6573], ["Be", 0.5324, 0.4393, 0.528], ["Be", 0.1206, 0.3463, 0.9905], ["Be", 0.8281, 0.0272, 0.8195], ["O", 0.7694, 0.0746, 0.9573], ["Be", 0.1335, 0.3819, 0.1965], ["O", 0.7266, 0.7077, 0.5675], ["O", 0.0374, 0.4284, 0.8798], ["O", 0.08, 0.8075, 0.7525], ["Y", 0.5805, 0.8209, 0.1856], ["O", 0.3075, 0.5432, 0.8752], ["Y", 0.8809, 0.875, 0.307], ["O", 0.5653, 0.0078, 0.0635], ["O", 0.2008, 0.4374, 0.0749], ["Y", 0.3366, 0.1361, 0.8443], ["Be", 0.3062, 0.1015, 0.0886], ["O", 0.9569, 0.7382, 0.4346], ["Be", 0.0457, 0.8904, 0.1096], ["Be", 0.7094, 0.0257, 0.079], ["Be", 0.5325, 0.7699, 0.8148], ["O", 0.6129, 0.8935, 0.8369], ["O", 0.8286, 0.447, 0.4616], ["Y", 0.1168, 0.6306, 0.1282], ["O", 0.4856, 0.7138, 0.9328], ["Be", 0.8816, 0.7247, 0.0354], ["O", 0.348, 0.8607, 0.4959], ["O", 0.4108, 0.5141, 0.2842], ["O", 0.5682, 0.6216, 0.1669], ["O", 0.607, 0.1809, 0.2303], ["O", 0.2162, 0.1499, 0.6808], ["O", 0.0524, 0.2886, 0.1151], ["Be", 0.6921, 0.2933, 0.1549], ["O", 0.0518, 0.9343, 0.9653], ["O", 0.295, 0.0026, 0.9889], ["O", 0.7926, 0.4929, 0.8857], ["Be", 0.6946, 0.2268, 0.4995], ["Be", 0.4052, 0.903, 0.3672], ["Y", 0.0763, 0.2744, 0.736], ["O", 0.2395, 0.4077, 0.7072], ["Be", 0.2154, 0.8847, 0.9969], ["O", 0.6756, 0.6862, 0.7865], ["O", 0.7064, 0.7702, 0.3305], ["O", 0.6917, 0.274, 0.7826], ["O", 0.523, 0.9789, 0.3555], ["Y", 0.0322, 0.5599, 0.4386], ["Be", 0.4301, 0.5633, 0.1487], ["Be", 0.2746, 0.4703, 0.5885], ["O", 0.0116, 0.4707, 0.238], ["Be", 0.6037, 0.0129, 0.7302], ["Be", 0.7948, 0.1944, 0.7196], ["Be", 0.4755, 0.3209, 0.9955], ["Be", 0.7346, 0.8054, 0.8679], ["O", 0.6143, 0.2651, 0.0211], ["O", 0.5198, 0.9904, 0.6135], ["O", 0.3207, 0.6314, 0.0839], ["Be", 0.3165, 0.4991, 0.0161], ["Be", 0.9986, 0.8654, 0.857], ["Y", 0.3488, 0.6531, 0.4254], ["O", 0.1785, 0.8292, 0.1239], ["Be", 0.5553, 0.2891, 0.3152], ["O", 0.5458, 0.1016, 0.8404], ["O", 0.8208, 0.2309, 0.5714], ["Y", 0.7718, 0.5234, 0.6885], ["Y", 0.971, 0.1321, 0.0255], ["O", 0.2451, 0.7713, 0.9006], ["Be", 0.5342, 0.1561, 0.0997], ["Be", 0.3424, 0.4277, 0.8037], ["O", 0.4472, 0.3337, 0.8361], ["O", 0.244, 0.1198, 0.2112], ["Y", 0.9241, 0.8006, 0.6143], ["Be", 0.6431, 0.0607, 0.3018], ["O", 0.3034, 0.9333, 0.7225], ["O", 0.6446, 0.4035, 0.2536], ["Be", 0.2141, 0.9047, 0.4675], ["Be", 0.5703, 0.3457, 0.756], ["Be", 0.6995, 0.4357, 0.3941], ["O", 0.1907, 0.9243, 0.335], ["O", 0.0395, 0.3431, 0.5174], ["O", 0.7343, 0.9841, 0.2116], ["Y", 0.6278, 0.5766, 0.9755], ["O", 0.0131, 0.0094, 0.1896], ["O", 0.8998, 0.9852, 0.4991]]}, "structure_after_r2scan": {"lattice_angstrom": [[10.779, -0.059, 0.118], [-0.059, 10.997, 0.016], [0.118, 0.016, 10.852]], "sites_fractional": [["O", 0.1212, 0.9585, 0.5656], ["Be", 0.6601, 0.1933, 0.9006], ["O", 0.4023, 0.2023, 0.0531], ["Be", 0.297, 0.2266, 0.2773], ["O", 0.9589, 0.5963, 0.6556], ["O", 0.1562, 0.2266, 0.9151], ["O", 0.5763, 0.4507, 0.6632], ["O", 0.3846, 0.4468, 0.5006], ["Be", 0.6866, 0.6787, 0.4314], ["Be", 0.1308, 0.0456, 0.2784], ["O", 0.1828, 0.6688, 0.3173], ["O", 0.9206, 0.1505, 0.7893], ["O", 0.6086, 0.5552, 0.4189], ["O", 0.4848, 0.7639, 0.678], ["Be", 0.2127, 0.0189, 0.6527], ["O", 0.6859, 0.0927, 0.4536], ["Be", 0.5657, 0.5242, 0.2763], ["O", 0.7431, 0.0523, 0.6922], ["Be", 0.234, 0.8124, 0.2563], ["Be", 0.9002, 0.3363, 0.5068], ["Be", 0.9224, 0.5087, 0.9172], ["Be", 0.3575, 0.3976, 0.3591], ["Be", 0.5642, 0.0182, 0.486], ["Be", 0.2165, 0.841, 0.7876], ["Be", 0.0323, 0.0366, 0.4878], ["Be", 0.3497, 0.6825, 0.9494], ["O", 0.4564, 0.4551, 0.0418], ["Be", 0.5561, 0.9924, 0.9262], ["Be", 0.7953, 0.0644, 0.551], ["Be", 0.1097, 0.2681, 0.4151], ["O", 0.832, 0.2812, 0.1383], ["O", 0.4168, 0.2746, 0.3262], ["O", 0.9725, 0.6348, 0.9635], ["O", 0.2042, 0.5889, 0.564], ["Be", 0.9421, 0.3545, 0.1744], ["O", 0.745, 0.7573, 0.0075], ["O", 0.0798, 0.134, 0.398], ["O", 0.2048, 0.3376, 0.3213], ["O", 0.8615, 0.883, 0.8152], ["Be", 0.4156, 0.8849, 0.6313], ["Y", 0.1275, 0.595, 0.7776], ["O", 0.9502, 0.7779, 0.1449], ["O", 0.3892, 0.8021, 0.273], ["O", 0.61, 0.3242, 0.4593], ["Be", 0.6198, 0.7267, 0.6583], ["Be", 0.5301, 0.4357, 0.5292], ["Be", 0.119, 0.3459, 0.9896], ["Be", 0.8294, 0.0298, 0.8169], ["O", 0.7708, 0.0772, 0.9557], ["Be", 0.1353, 0.3818, 0.1953], ["O", 0.7242, 0.7068, 0.5655], ["O", 0.034, 0.4256, 0.8803], ["O", 0.0809, 0.8026, 0.7536], ["Y", 0.5816, 0.8198, 0.1795], ["O", 0.3136, 0.5465, 0.8727], ["Y", 0.8794, 0.8753, 0.3078], ["O", 0.5634, 0.0105, 0.0649], ["O", 0.1993, 0.4385, 0.0702], ["Y", 0.3354, 0.138, 0.8452], ["Be", 0.3104, 0.0974, 0.092], ["O", 0.9541, 0.7371, 0.4334], ["Be", 0.0461, 0.8905, 0.1084], ["Be", 0.7084, 0.0278, 0.0772], ["Be", 0.5322, 0.775, 0.818], ["O", 0.6124, 0.8974, 0.8382], ["O", 0.829, 0.4474, 0.4632], ["Y", 0.1152, 0.6308, 0.1281], ["O", 0.4872, 0.722, 0.9401], ["Be", 0.8816, 0.7246, 0.0353], ["O", 0.3454, 0.8597, 0.4977], ["O", 0.41, 0.5117, 0.2836], ["O", 0.5697, 0.6205, 0.1668], ["O", 0.609, 0.1809, 0.23], ["O", 0.22, 0.1507, 0.6786], ["O", 0.0562, 0.285, 0.1194], ["Be", 0.6927, 0.2945, 0.1523], ["O", 0.0534, 0.934, 0.9637], ["O", 0.3009, 0.0013, 0.9904], ["O", 0.7882, 0.4945, 0.8823], ["Be", 0.6957, 0.226, 0.4982], ["Be", 0.4084, 0.9003, 0.3698], ["Y", 0.0784, 0.2737, 0.7344], ["O", 0.2407, 0.409, 0.7097], ["Be", 0.2219, 0.8831, 0.9986], ["O", 0.6755, 0.6915, 0.7868], ["O", 0.7014, 0.7711, 0.3296], ["O", 0.693, 0.2739, 0.7801], ["O", 0.5228, 0.9806, 0.3563], ["Y", 0.0308, 0.5608, 0.4388], ["Be", 0.4304, 0.5615, 0.1486], ["Be", 0.2737, 0.4692, 0.5884], ["O", 0.012, 0.4689, 0.2375], ["Be", 0.6028, 0.0145, 0.7302], ["Be", 0.7959, 0.1947, 0.7158], ["Be", 0.4752, 0.3216, 0.996], ["Be", 0.7349, 0.8105, 0.8682], ["O", 0.6149, 0.2659, 0.0203], ["O", 0.5192, 0.991, 0.6143], ["O", 0.3211, 0.6296, 0.0849], ["Be", 0.3178, 0.5004, 0.0138], ["Be", 0.9991, 0.867, 0.8555], ["Y", 0.3486, 0.6513, 0.4231], ["O", 0.1797, 0.8291, 0.1253], ["Be", 0.5571, 0.2872, 0.3162], ["O", 0.5445, 0.1026, 0.8413], ["O", 0.8224, 0.2302, 0.5678], ["Y", 0.769, 0.5281, 0.6846], ["Y", 0.9729, 0.1317, 0.0266], ["O", 0.2465, 0.7707, 0.9024], ["Be", 0.5344, 0.1585, 0.1007], ["Be", 0.346, 0.4298, 0.8024], ["O", 0.4457, 0.3321, 0.8374], ["O", 0.2486, 0.1128, 0.2168], ["Y", 0.9265, 0.801, 0.6142], ["Be", 0.6435, 0.0602, 0.2989], ["O", 0.3016, 0.9358, 0.7254], ["O", 0.6458, 0.4028, 0.2528], ["Be", 0.2104, 0.9026, 0.4708], ["Be", 0.5709, 0.3442, 0.7563], ["Be", 0.7001, 0.4353, 0.3942], ["O", 0.1785, 0.9183, 0.3397], ["O", 0.0417, 0.3449, 0.5173], ["O", 0.7359, 0.9845, 0.2085], ["Y", 0.6269, 0.5807, 0.9732], ["O", 0.0141, 0.0089, 0.1888], ["O", 0.8984, 0.9821, 0.499]]}, "run_times": ["r²SCAN and HSE06 on the channel's crystal in our DFT code (8 atoms): 46 s on 16 vCPUs (Intel Xeon).", "melt, quench and vibrations of the glass with PET-MAD, 6 runs (126 atoms): 1,318 to 4,659 s each on 4 vCPUs (AMD EPYC, Intel Xeon).", "r²SCAN relaxation of the glass in our DFT code, 6 runs (126 atoms): 101 to 212 s each on 16 vCPUs (AMD EPYC, Intel Xeon).", "levels of the glass in our DFT code, once with HSE06 and twice with dielectric-dependent PBE0, 6 runs (126 atoms): 163 to 293 s each on 16 vCPUs (AMD EPYC, Intel Xeon).", "melt and quench of the insulator on the channel with PET-MAD, 10 runs (268 atoms): 746 to 2,646 s each on 16 vCPUs (AMD EPYC, Intel Xeon).", "r²SCAN relaxation of the stack in our DFT code, 10 runs (268 atoms): 151 to 415 s each on 16 vCPUs (AMD EPYC, Intel Xeon)."]}